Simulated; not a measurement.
{"material": "amorphous Hf₆₇Zr₂₀Si₁₃ oxide", "family": "amorphous high-κ oxides", "design": {"base": "Hf", "second": "Zr", "second_percent": 20, "third": "Si", "third_percent": 13, "fourth": null, "fourth_percent": 0, "nitrogen": 0}, "nominal_atomic_percent": {"Hf": 22.33, "O": 66.67, "Si": 4.33, "Zr": 6.67}, "method": "One cell of this glass, which learned potentials quenched from the melt and DFT then relaxed. One cell's values scatter about the glass's. Springs kept the hot anions from pairing. So fast a quench leaves more disorder than a real glass has, and the composition may really crystallise or unmix. VASP then calculated the cells in r²SCAN+rVV10 at one k-point, without spin. A cell counts as relaxed if no force is over 0.15 eV/Å. A learned potential proposes how the ions follow a strain or a field, and directions in which it slides are pinned. That can leave one cell's modulus a fifth too high. The moduli are Voigt's averages, an upper bound. Neighbours are counted within 1.32 times the cation's usual distance to its three nearest anions, and their means are over the cations. The mean bond length averages each kind of bond's median. The formation energy is from the elements' crystals and molecules, whose runs had their own cutoff and k-meshes, with no correction. The electrons' responses are plain r²SCAN's. The spectrum is of independent electrons on a finer mesh, with the empty bands raised by HSE06's shift. Tauc's line is fitted where α is 30,000 to 200,000 per cm, and no gap is given where it ends well below the cells' lowest transitions. The index is at 633 nm, from ε∞ in a finite field, with that spectrum's dispersion.", "check_against_measurements": {"summary": "Against measurements on dense films and bulk glasses of oxides and oxynitrides, this method's mean error, and its root-mean-square error in a change, were: density 1% low and 5% (45 cases); Young's modulus 18% low and 21% (29 cases); index 1% high and 3% (34 cases); dielectric constant κ 3% low and 37% (76 cases); Tauc gap 13% low and 23% (31 cases, and 1 with no value). Over amorphous materials of all sorts, they were 1% high and 2% for 50 bond lengths, and 1% high and 13% for 53 coordination numbers. No formation energy or thermal conductivity was compared.", "properties": {"density": {"bar": "met", "least_change_taken_as_resolved": "12%"}, "Young's modulus": {"bar": "missed, with an error in a change of 21% (23% among films), against a bar of 11% and 64% for predicting no change", "least_change_taken_as_resolved": "26%"}, "refractive index": {"bar": "missed, with an error in a change of 4.1% among films, against a bar of 3.5% and 19% for predicting no change", "least_change_taken_as_resolved": "7%"}, "dielectric constant κ": {"bar": "missed, with an error in a change of 37% (45% among films), against a bar of 15% and 90% for predicting no change", "least_change_taken_as_resolved": "57%"}, "Tauc gap": {"bar": "missed, with an error in a change of 23%, against a bar of 9% and 39% for predicting no change", "least_change_taken_as_resolved": "26%"}, "mean bond length": {"bar": "missed, with an error in a change of 2.7% among films, against a bar of 2% and 22% for predicting no change", "least_change_taken_as_resolved": "4%"}, "mean coordination number": {"bar": "missed, with an error in a change of 13% (15% among films), against a bar of 10% and 69% for predicting no change", "least_change_taken_as_resolved": "17%"}}}, "atoms_in_the_cell": {"Hf": 22, "O": 66, "Si": 5, "Zr": 6}, "density_g_per_cm3": 7.462, "youngs_modulus_gpa": 121.329, "mean_coordination": 6.03, "mean_bond_length_angstrom": 2.064, "formation_energy_ev_per_atom": -3.582, "static_dielectric_constant": 14.708, "refractive_index": 2.002, "tauc_gap_ev": 5.452, "bulk_modulus_gpa": 92.58, "shear_modulus_gpa": 47.336, "electronic_dielectric_constant": 3.898, "hse06_gap_between_levels_at_gamma_ev": 5.376, "failures": [], "structure_from_the_learned_potential": {"cubic_cell_side_angstrom": 10.83, "positions_angstrom": {"Hf": [[6.362, 10.403, 3.574], [1.954, 3.172, 6.517], [0.701, 8.064, 8.634], [2.578, 0.321, 7.64], [0.922, 4.455, 9.72], [8.692, 4.74, 0.878], [7.292, 7.433, 5.564], [4.5, 4.837, 3.961], [4.267, 1.938, 9.839], [8.249, 9.246, 9.109], [5.78, 9.569, 7.138], [7.833, 4.317, 5.926], [8.769, 1.848, 3.116], [0.406, 1.979, 0.912], [4.657, 9.4, 10.685], [5.6, 5.443, 0.17], [0.619, 4.454, 3.299], [7.347, 1.05, 0.293], [4.667, 1.962, 5.601], [10.093, 9.639, 0.985], [4.964, 5.585, 6.964], [3.164, 3.995, 1.143]], "O": [[3.383, 5.692, 0.011], [0.589, 3.919, 5.272], [4.928, 3.414, 0.288], [7.097, 1.014, 2.351], [7.609, 8.523, 7.354], [1.22, 9.806, 7.954], [2.611, 4.2, 3.153], [9.625, 0.728, 1.435], [7.184, 5.857, 1.493], [3.833, 2.101, 7.859], [8.376, 3.254, 4.388], [4.867, 0.45, 4.332], [0.497, 6.289, 4.296], [9.896, 7.124, 7.969], [7.995, 9.806, 0.479], [6.36, 2.064, 9.265], [6.106, 0.854, 6.854], [9.786, 5.365, 2.48], [6.189, 9.701, 9.127], [9.291, 8.588, 5.218], [1.842, 0.247, 3.092], [9.32, 4.65, 7.282], [6.521, 9.309, 5.242], [5.262, 7.613, 6.605], [3.204, 6.392, 7.652], [1.012, 4.07, 1.062], [7.631, 7.688, 3.464], [8.273, 2.382, 7.328], [2.565, 3.272, 9.968], [7.055, 5.891, 7.269], [2.708, 1.445, 5.728], [10.246, 9.079, 9.891], [10.593, 2.548, 9.93], [3.797, 9.761, 6.799], [6.219, 5.529, 5.05], [2.196, 8.919, 4.561], [5.294, 3.059, 4.115], [9.352, 7.82, 1.508], [10.682, 2.59, 2.81], [3.449, 0.087, 9.48], [0.11, 9.1, 2.894], [7.336, 4.732, 10.059], [1.144, 7.42, 6.702], [4.93, 5.75, 9.04], [1.031, 10.812, 0.639], [3.361, 9.796, 1.304], [8.499, 0.199, 4.4], [0.933, 1.707, 7.6], [9.339, 10.623, 7.042], [3.454, 8.156, 9.549], [1.564, 6.446, 9.53], [1.065, 4.55, 7.73], [6.084, 3.415, 6.87], [4.693, 5.189, 2.05], [5.867, 9.307, 2.032], [3.717, 4.034, 5.985], [5.427, 0.575, 0.222], [5.513, 7.536, 0.271], [8.295, 2.837, 1.165], [2.648, 1.765, 1.205], [8.891, 6.057, 5.219], [7.93, 7.495, 10.003], [9.91, 5.238, 10.174], [0.161, 10.618, 5.036], [8.625, 0.541, 9.497], [3.71, 6.388, 5.007]], "Si": [[6.705, 2.129, 7.704], [3.341, 6.53, 9.349], [1.127, 9.906, 3.942], [2.401, 0.171, 1.578], [9.478, 10.184, 5.472]], "Zr": [[3.028, 7.892, 6.036], [7.216, 7.936, 1.38], [10.767, 5.824, 6.314], [8.407, 5.924, 8.785], [9.844, 1.45, 8.192], [9.702, 7.307, 3.469]]}}, "structure_relaxed_by_dft": {"cubic_cell_side_angstrom": 10.806, "positions_angstrom": {"Hf": [[6.368, 10.337, 3.58], [1.892, 3.225, 6.304], [0.782, 8.167, 8.64], [2.568, 0.402, 7.669], [0.873, 4.329, 9.532], [8.627, 4.735, 0.81], [7.234, 7.365, 5.518], [4.48, 4.766, 3.919], [4.376, 1.918, 9.801], [8.199, 9.176, 9.079], [5.748, 9.513, 7.104], [7.843, 4.285, 5.911], [8.726, 1.819, 3.11], [0.351, 1.978, 0.911], [4.583, 9.421, 10.674], [5.534, 5.464, 0.134], [0.573, 4.481, 3.227], [7.398, 1.032, 0.284], [4.738, 1.923, 5.686], [10.03, 9.598, 0.979], [4.887, 5.599, 6.913], [3.107, 3.993, 1.082]], "O": [[3.335, 5.723, 0.011], [0.456, 3.938, 5.164], [4.905, 3.435, 0.236], [7.051, 0.996, 2.354], [7.511, 8.324, 7.395], [0.888, 10.214, 8.192], [2.562, 4.165, 3.122], [9.544, 0.715, 1.421], [7.109, 5.839, 1.462], [4.022, 1.943, 7.83], [8.273, 3.221, 4.346], [4.908, 0.334, 4.491], [0.492, 6.329, 4.272], [9.948, 7.144, 7.99], [7.946, 9.755, 0.482], [6.507, 2.006, 9.263], [6.252, 0.736, 6.882], [9.724, 5.372, 2.422], [6.131, 9.64, 9.094], [9.267, 8.472, 5.193], [1.718, 0.331, 3.076], [9.314, 4.7, 7.251], [6.647, 9.301, 5.281], [5.213, 7.6, 6.409], [3.169, 6.519, 7.591], [0.971, 4.053, 0.971], [7.552, 7.682, 3.436], [8.522, 2.203, 7.379], [2.593, 3.293, 9.851], [6.969, 5.802, 7.232], [2.743, 1.445, 5.753], [10.199, 8.941, 9.909], [10.62, 2.435, 9.863], [3.697, 9.687, 6.922], [6.17, 5.457, 5.012], [2.257, 8.962, 4.432], [5.203, 2.968, 4.098], [9.286, 7.792, 1.496], [10.607, 2.616, 2.794], [3.38, 0.125, 9.53], [0.054, 9.101, 2.903], [7.272, 4.767, 9.993], [1.122, 7.69, 6.676], [4.822, 5.77, 8.982], [0.983, 10.775, 0.637], [3.331, 9.824, 1.36], [8.514, 0.146, 4.364], [1.034, 1.928, 7.589], [9.183, 10.381, 7.046], [3.213, 8.197, 9.565], [1.483, 6.38, 9.444], [1.136, 4.661, 7.547], [6.248, 3.234, 6.829], [4.647, 5.151, 2.015], [5.805, 9.274, 2.034], [3.77, 3.984, 6.045], [5.438, 0.561, 0.212], [5.432, 7.557, 0.213], [8.296, 2.824, 1.125], [2.575, 1.798, 1.183], [8.846, 6.021, 5.174], [7.889, 7.448, 10.015], [9.851, 5.132, 10.066], [0.155, 10.522, 5.12], [8.691, 0.436, 9.519], [3.607, 6.267, 4.984]], "Si": [[6.941, 1.994, 7.699], [3.234, 6.543, 9.316], [1.089, 9.91, 3.925], [2.342, 0.211, 1.577], [9.412, 10.064, 5.464]], "Zr": [[3.024, 7.889, 5.905], [7.15, 7.912, 1.354], [10.732, 5.948, 6.307], [8.373, 5.937, 8.721], [10.087, 1.073, 8.199], [9.639, 7.276, 3.43]]}}, "run_times": ["melt and quench on the learned potential PET-MAD-S 1.6 (with VASP's single points, to correct its pressure), 6 runs (99 to 102 atoms): 6,994 to 7,560 s each on 4 vCPUs (AMD EPYC).", "r²SCAN+rVV10 relaxation in VASP, 6 runs (99 to 102 atoms): 458 to 1,005 s each on 16 vCPUs (AMD EPYC).", "r²SCAN response to a field in VASP, 4 runs (99 to 102 atoms): 974 to 2,151 s each on 16 vCPUs (AMD EPYC, Intel Xeon).", "r²SCAN+rVV10 force constants in VASP, 4 runs (99 to 102 atoms): 463 to 751 s each on 16 vCPUs (AMD EPYC, Intel Xeon).", "r²SCAN+rVV10 elastic constants in VASP, 6 runs (99 to 102 atoms): 769 to 1,354 s each on 16 vCPUs (AMD EPYC, Intel Xeon).", "HSE06 levels in VASP, 4 runs (99 to 102 atoms): 252 to 366 s each on 16 vCPUs (AMD EPYC).", "r²SCAN optical spectrum in VASP, 4 runs (99 to 102 atoms): 563 to 943 s each on 16 vCPUs (AMD EPYC)."]}